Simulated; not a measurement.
{"formula": "Cs2LiLuAs2", "space_group": "Ibam", "property": "refractive index and optical absorption", "method": {"name": "r²SCAN+rVV10 by independent particles, moved to HSE06's gap, without excitons, local fields, phonons or spin–orbit coupling", "program": "dft", "known_error": "In our tests on 54 crystals with direct gaps over 1.2 eV, it missed the refractive index measured below the gap by 3% on average, while Abbe numbers were about a quarter too high, and absorption near the edge was often only half the measured."}, "notes": ["The onsets share the error of HSE06's gap. In our tests on 150 semiconductors to which it gave 1 to 4 eV, HSE06 missed the measured gap by 0.3 eV on average, and was up to about 1 eV too narrow in ionic ones.", "Coordinates of k are in the reciprocal axes of the conventional cell.", "The remaining notes are on the crystal's structure and ground state.", "The gap in r²SCAN+rVV10 is typically 20 to 30% too narrow, by our tests."], "structure": {"cell": {"a": 6.831, "b": 16.35, "c": 6.894}, "sites": [["Cs", "8j", 0.212, 0.182, 0], ["Li", "4a", 0, 0, 0.25], ["Lu", "4b", 0.5, 0, 0.25], ["As", "8j", 0.2388, 0.4149, 0]], "relaxed_in": "r²SCAN+rVV10", "starting_structure": "a guess, made by putting other elements into another crystal's structure, and relaxing or resizing it with learned potentials"}, "values": {"refractive_index_at_long_wavelengths": 2.48, "electronic_permittivity": 6.16, "refractive_index_at_589_nm": 2.84, "refractive_index_at_589_nm_by_polarisation": {"along a": 2.75, "along b": 2.76, "along c": 2.98}, "birefringence_at_long_wavelengths": 0.128, "birefringence_at_589_nm": 0.233, "abbe_number": null, "onset_of_direct_absorption_at_1_per_μm_eV": 2.37, "onset_above_band_gap_eV": 0.56, "onset_of_direct_absorption_at_10_per_μm_eV": 2.84, "direct_absorption_at_589_nm_per_μm": 0, "efficiency_of_an_ideal_solar_cell_0.5_μm_thick_by_direct_absorption_percent": 12.7}, "ground_state": {"method": "r²SCAN+rVV10", "program": "dft", "energy_above_hull_meV_per_atom": 0, "magnetic_order": "none"}, "notes_on_the_results": {"notes": ["Every transition is moved up by 0.33 eV, which makes the least direct gap 2.13 eV, as in HSE06. The band gap in HSE06 is 1.82 eV, and without phonons nothing is absorbed between the two.", "The transition across r²SCAN+rVV10's least direct gap, at a point near k = (0.5, 0, 0), is weak: its Kane energy 2|p|²/m is 0.18 eV, as a mean over polarisations (0.00 along a, 0.55 along b and 0.00 along c). The first transition at that point whose mean Kane energy is 1 eV or more lies 0.46 eV higher.", "Some polarisation reaches 1 per μm at 2.15 eV, and at 2.64 eV all of them do, a spread of 0.48 eV. By axis, it is first reached at 2.64 eV along a, 2.15 eV along b and 2.36 eV along c.", "Up to 9 eV, the mean ε₂, smoothed by 0.1 eV, has peaks of 8.0 at 3.4 eV and 9.6 at 4.9 eV.", "The mean index rises by 0.4694 from 656 to 486 nm, for an Abbe number of 3.9, which doesn't count, since the crystal absorbs at or near those wavelengths.", "Sunlight (AM1.5G) offers 19.2 mA/cm² above the band gap of 1.82 eV, of which a film 500 nm thick on a mirror, with no reflection at its front, absorbs 9.2 by direct transitions. With only the radiative loss of a perfect absorber with that gap, a film's efficiency would be 12.7%. With so indirect a gap a real film also absorbs with a phonon's help, as silicon does, and could be far more efficient."]}, "run_times": {"this_property": ["HSE06 single point with band energies (12 atoms, 48 k-points, bands at 1 k-point): 34 s on 16 vCPUs (Intel Xeon).", "r²SCAN+rVV10 single point with independent-particle optics (12 atoms, 48 k-points, 153 bands, k·p interpolation between the k-points): 2.2 min on 4 vCPUs (Intel Xeon).", "r²SCAN+rVV10 single point with independent-particle optics (12 atoms, 48 k-points, 1 k-point for the optics, 34 empty bands): 78 s on 4 vCPUs (Intel Xeon).", "Together these used 23 vCPU-minutes."]}}